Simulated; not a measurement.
{"property": "hyperfine couplings of a paramagnetic defect, as ESR and ENDOR would see them", "host": "zinc-blende GaAs", "formula": "GaAs", "defect": "S on a site of As next to an interstitial H", "symbol": "S_As–H_i", "charge": 1, "spin_S": "1/2", "method": "Every coupling is calculated by DFT, and not measured, in the plane-wave PAW program VASP 6.6.1 (a patched build), with the tensors as in Szász, Hornos, Marsman and Gali (Phys. Rev. B 88, 075202). Each is under its method's name: the screened hybrid HSE06; DD-PBE0, an unscreened hybrid with a share of 1/ε∞ = 0.086 of exact exchange (with ε∞ from r²SCAN in our DFT code); the meta-GGA r²SCAN; or the GGA PBEsol. With less exact exchange a trapped carrier tends to spread further. The cell has 216 sites, on r²SCAN's lattice from our DFT code, with one mean-value k-point, a cutoff of 400 eV and the PAW files As_GW, Ga_GW, H and S_GW. The starting structure and the spin came from an earlier search over sites, shapes and spins, in r²SCAN and HSE06 in our DFT code. HSE06 relaxed it at that spin, aiming at forces under 0.05 eV/Å. Each method was then made self-consistent at that one structure and spin, from HSE06's orbitals. To show the one k-point's error, which is probably smaller in the hybrids, PBEsol was also run on a 2×2×2 Monkhorst–Pack mesh. It leaves out the frozen core's polarisation at As, Ga and S. No quadrupole coupling is given for Ga, as the field gradient there depends too much on the PAW file or on spin–orbit coupling. The calculation is scalar-relativistic, with no spin–orbit coupling, and so has no g shift and no orbital term. It has no vibrations either. Nuclear spins, moments and abundances are from EasySpin's table, after Stone (IAEA INDC(NDS)-0658 and 0650).", "lab_check": "For nuclei other than transition-metal guests' own, the method passed its check against 73 measured couplings of 45 centres: HSE06's median error in a coupling's size was 7%, with 65 within 30%. DD-PBE0's was 7%, r²SCAN's 10% and PBEsol's 19%. HSE06's median error in 16 measured quadrupole couplings' sizes was 8%, and 58 of 71 centres had the point group of their source's model. Signs weren't checked, and many of the measured values were read from abstracts or from others' tables. Another 8 measured centres have no finished calculation.", "known_error": "In tests in HSE06 on a few centres, the largest coupling of the atom with the most spin changed by up to 7% in a cell twice as large (5 centres, in SiC, AlN, Si₃N₄ and HfO₂), by up to 3% with a higher cutoff and finer grids (9 centres), and by under 1% when relaxed further (10). In the first two of those tests, weaker couplings changed by up to 11% and 6%. All of those were at the Γ point. For five more centres in smaller cells of InGaZnO₄, In₂O₃ and ZnO, three of them at a mean-value point, the higher cutoff and finer grids changed none by over 4%. In narrower gaps the spin reaches further, and the errors are larger: for Se⁺ in Si, in PBEsol, 512 sites on a mesh changed the nearest Si's coupling by about 20%, and a weaker one by over a factor of two. Each PAW file was tested on a few small radicals or free ions, against all-electron X2C in PySCF in the same functional, with the coupling's operator by our own code. Each isotope below has VASP's error in a for the worst test with s-like spin, and for the worst with pure p or d spin, whose a comes from polarisation alone, where there was such a test. Those errors are percentages of the all-electron HSE06 value, and a positive one lies on the side away from zero. With p or d spin, much of r²SCAN's and PBEsol's difference from HSE06 in a is this error in the core's treatment, so b and the atoms' spins compare the functionals more fairly. The field gradients weren't tested in that way. Quadrupole couplings of B, Zn, Ga, Ge and In may be somewhat off. Searching 61 defects again, with three times the random moves, found a lower state at 7 of their 183 stable charges (4%).", "definitions": "Couplings are for H = S·A·I, with the state's whole spin S, and include the sign of the isotope's magnetic moment. The isotropic part a is the contact term. The axial part b is half of the dipolar principal value of largest size, so an axial tensor has a + 2b along its axis and a − b across it. At g = 2, 28.0 MHz splits a line by 1 mT. Vzz is the electric field gradient's principal value of largest size, and η is |Vxx − Vyy|/|Vzz|. In the methods other than HSE06, b and Vzz are from the principal values whose axes lie nearest to HSE06's. An atom's spin is the net spin, in electrons, of all the space that is nearer to it than to any other atom, so a vacancy's is shared among its neighbours. The parts by angular momentum are those within its PAW sphere, which misses much of a diffuse orbital and can take in some of a neighbour's. Places are in Å from the defect's middle. They and the axes are in the Cartesian frame of the primitive cell below. A small v is a vacancy.", "notes": ["In the search this charge was never the lowest, at any Fermi level in the gap, so it would be seen only out of equilibrium, as after light or irradiation."], "structure_in_HSE06": {"in_words": "One H lies between the sites, with 1 S at 1.60 Å and 1 Ga at 1.76 Å. One S lies 0.57 Å from a 4-fold site of As, with 1 H at 1.60 Å and 3 Ga at 2.45 Å. Those two atoms are 1.60 Å apart.", "atoms_as_element_x_y_z_spin": ["H -0.46 -0.46 -0.46 0.24", "S 0.46 0.46 0.46 0.33", "Ga -1.48 -1.48 -1.48 0.15", "Ga 1.66 -1.30 1.66 0.00", "Ga 1.66 1.67 -1.30 0.00", "Ga -1.30 1.67 1.66 0.00", "As 0.12 -2.76 -2.76 0.04", "As -2.76 -2.76 0.12 0.04", "As -2.76 0.13 -2.76 0.04"]}, "spin_on_all_atoms_by_element": {"HSE06": {"As": 0.19, "Ga": 0.24, "H": 0.24, "S": 0.33}, "DD-PBE0": {"As": 0.21, "Ga": 0.25, "H": 0.23, "S": 0.31}, "r²SCAN": {"As": 0.2, "Ga": 0.24, "H": 0.23, "S": 0.32}, "PBEsol": {"As": 0.24, "Ga": 0.27, "H": 0.22, "S": 0.28}, "PBEsol on the mesh": {"As": 0.24, "Ga": 0.27, "H": 0.22, "S": 0.28}}, "isotopes": {"¹H": {"I": "1/2", "γ/2π_MHz/T": 42.577, "natural_abundance_percent": 99.9885, "tests_on_radicals": {"with s-like spin": {"all_electron_a_in_HSE06_MHz": 1440, "VASP's_error_percent": {"HSE06": 0, "r²SCAN": 1, "PBEsol": 0}}}}, "³³S": {"I": "3/2", "γ/2π_MHz/T": 3.272, "Q_barn": -0.0678, "natural_abundance_percent": 0.76, "tests_on_radicals": {"with s-like spin": {"all_electron_a_in_HSE06_MHz": 230, "VASP's_error_percent": {"HSE06": 1, "r²SCAN": -3, "PBEsol": 3}}, "with pure p spin": {"all_electron_a_in_HSE06_MHz": 34.3, "VASP's_error_percent": {"HSE06": -1, "r²SCAN": -18, "PBEsol": 18}}, "VASP's_error_in_b_in_HSE06_percent": 0}}, "⁶⁹Ga": {"I": "3/2", "γ/2π_MHz/T": 10.248, "Q_barn": 0.171, "natural_abundance_percent": 60.108, "tests_on_radicals": {"with s-like spin": {"all_electron_a_in_HSE06_MHz": 1783, "VASP's_error_percent": {"HSE06": 1, "r²SCAN": -4, "PBEsol": 1}}, "with pure p spin": {"all_electron_a_in_HSE06_MHz": -310, "VASP's_error_percent": {"HSE06": 6, "r²SCAN": 39, "PBEsol": 2}}, "VASP's_error_in_b_in_HSE06_percent": 3}}, "⁷⁵As": {"I": "3/2", "γ/2π_MHz/T": 7.315, "Q_barn": 0.314, "natural_abundance_percent": 100.0, "tests_on_radicals": {"with s-like spin": {"all_electron_a_in_HSE06_MHz": 1127, "VASP's_error_percent": {"HSE06": 2, "r²SCAN": -3, "PBEsol": 3}}, "with pure p spin": {"all_electron_a_in_HSE06_MHz": -25.0, "VASP's_error_percent": {"HSE06": 43, "r²SCAN": 218, "PBEsol": -30}}, "VASP's_error_in_b_in_HSE06_percent": 1}}}, "about_the_shells": "No symmetry was imposed on the runs. The approximate point group has those of the crystal's operations that keep the nearby atoms within 0.07 Å (0.2 Å in a flexible network, if its bonds match), and the main spins and their couplings within 15%, in HSE06 or on a mesh if one was run. Spins and tensors are averaged over it, since the supercell and its k-point often have less symmetry than the defect. Where they split like nuclei by more than that, the group found is too low. A shell is the nuclei of one element that lie about as far from the defect's middle and whose principal values match within about 5% of the largest, by symmetry or by chance. Its values are their mean, and its place, neighbours and axis are those of one of them. Only the defect's own atoms, those with the most spin and the most strongly coupled are given, and none that lies nearly as close to the defect's image in the next cell. The values are for one frozen structure, whose spin can be gathered on fewer atoms than ESR finds. A real centre that hops or tunnels between like distortions shows their average, and one on another of the host's sites may differ.", "approximate_point_group": "C3v", "shells": [{"nucleus": "¹H", "count": 1, "role": "the defect's own", "place_Å": "-0.46 -0.46 -0.46", "from_the_nearest_atom_with_the_most_spin_Å": 1.6, "neighbours": "1 S at 1.60 Å and 1 Ga at 1.76 Å", "spin_on_each_atom": {"HSE06": 0.243, "DD-PBE0": 0.232, "r²SCAN": 0.235, "PBEsol": 0.218, "PBEsol on the mesh": 0.218}, "spin_in_its_sphere_in_HSE06": {"s": 0.049, "p": 0.01}, "isotropic_a_MHz": {"HSE06": 187, "DD-PBE0": 188, "r²SCAN": 200, "PBEsol": 179, "PBEsol on the mesh": 178}, "axial_b_MHz": {"HSE06": 17.6, "DD-PBE0": 16.0, "r²SCAN": 17.6, "PBEsol": 14.6, "PBEsol on the mesh": 14.7}, "principal_values_in_HSE06_MHz": [222, 170, 170], "axis_of_b_in_HSE06": "0.58 0.58 0.58"}, {"nucleus": "³³S", "count": 1, "role": "the defect's own and the one with the most spin in HSE06", "place_Å": "0.46 0.46 0.46", "neighbours": "1 H at 1.60 Å and 3 Ga at 2.45 Å", "spin_on_each_atom": {"HSE06": 0.329, "DD-PBE0": 0.307, "r²SCAN": 0.324, "PBEsol": 0.279, "PBEsol on the mesh": 0.282}, "spin_in_its_sphere_in_HSE06": {"s": 0.02, "p": 0.205, "d": 0.004}, "isotropic_a_MHz": {"HSE06": 85.1, "DD-PBE0": 72.5, "r²SCAN": 91.9, "PBEsol": 70.9, "PBEsol on the mesh": 66.1}, "axial_b_MHz": {"HSE06": 32.8, "DD-PBE0": 30.6, "r²SCAN": 31.3, "PBEsol": 27.6, "PBEsol on the mesh": 28.0}, "principal_values_in_HSE06_MHz": [151, 52.3, 52.3], "axis_of_b_in_HSE06": "0.58 0.58 0.58", "quadrupole_coupling_eQVzz/h_MHz": {"HSE06": -4.53, "DD-PBE0": -4.13, "r²SCAN": -3.98, "PBEsol": -3.38, "PBEsol on the mesh": -3.36}, "η_in_HSE06": 0.0}, {"nucleus": "⁶⁹Ga", "count": 1, "place_Å": "-1.48 -1.48 -1.48", "from_the_nearest_atom_with_the_most_spin_Å": 3.36, "neighbours": "1 H at 1.76 Å and 3 As at 2.42 Å", "spin_on_each_atom": {"HSE06": 0.154, "DD-PBE0": 0.148, "r²SCAN": 0.148, "PBEsol": 0.145, "PBEsol on the mesh": 0.145}, "spin_in_its_sphere_in_HSE06": {"s": 0.032, "p": 0.212, "d": 0.017}, "isotropic_a_MHz": {"HSE06": 423, "DD-PBE0": 399, "r²SCAN": 417, "PBEsol": 406, "PBEsol on the mesh": 411}, "axial_b_MHz": {"HSE06": 89.1, "DD-PBE0": 83.7, "r²SCAN": 88.1, "PBEsol": 78.3, "PBEsol on the mesh": 78.4}, "principal_values_in_HSE06_MHz": [601, 333, 333], "axis_of_b_in_HSE06": "0.58 0.58 0.58"}, {"nucleus": "⁷⁵As", "count": 3, "place_Å": "-2.76 0.13 -2.76", "from_the_nearest_atom_with_the_most_spin_Å": 4.57, "neighbours": "4 Ga at 2.42 to 2.45 Å", "spin_on_each_atom": {"HSE06": 0.04, "DD-PBE0": 0.041, "r²SCAN": 0.041, "PBEsol": 0.042, "PBEsol on the mesh": 0.042}, "spin_in_its_sphere_in_HSE06": {"s": 0.001, "p": 0.018, "d": 0.001}, "isotropic_a_MHz": {"HSE06": 23.1, "DD-PBE0": 19.0, "r²SCAN": 30.4, "PBEsol": 18.9, "PBEsol on the mesh": 18.1}, "axial_b_MHz": {"HSE06": 14.0, "DD-PBE0": 14.3, "r²SCAN": 14.6, "PBEsol": 14.3, "PBEsol on the mesh": 14.2}, "principal_values_in_HSE06_MHz": [51.0, 10.7, 7.58], "axis_of_b_in_HSE06": "0.68 -0.28 0.68", "quadrupole_coupling_eQVzz/h_MHz": {"HSE06": 8.29, "DD-PBE0": 6.83, "r²SCAN": 7.31, "PBEsol": 5.41, "PBEsol on the mesh": 4.19}, "η_in_HSE06": 0.66}, {"nucleus": "⁶⁹Ga", "count": 3, "place_Å": "-4.17 -4.16 -1.31", "from_the_nearest_atom_with_the_most_spin_Å": 6.78, "neighbours": "4 As at 2.44 to 2.45 Å", "spin_on_each_atom": {"HSE06": 0.015, "DD-PBE0": 0.015, "r²SCAN": 0.015, "PBEsol": 0.017, "PBEsol on the mesh": 0.017}, "spin_in_its_sphere_in_HSE06": {"s": 0.003, "p": 0.007, "d": 0.003}, "isotropic_a_MHz": {"HSE06": 41.7, "DD-PBE0": 43.5, "r²SCAN": 45.1, "PBEsol": 46.7, "PBEsol on the mesh": 44.7}, "axial_b_MHz": {"HSE06": 3.82, "DD-PBE0": 3.89, "r²SCAN": 4.24, "PBEsol": 3.89, "PBEsol on the mesh": 3.82}, "principal_values_in_HSE06_MHz": [49.3, 38.4, 37.3], "axis_of_b_in_HSE06": "0.50 0.50 0.71"}, {"nucleus": "⁷⁵As", "count": 3, "caution": "Some of these results are doubtful; see the notes after them.", "place_Å": "-5.56 0.14 -5.56", "from_the_nearest_atom_with_the_most_spin_Å": 8.52, "neighbours": "4 Ga at 2.44 to 2.45 Å", "spin_on_each_atom": {"HSE06": 0.013, "DD-PBE0": 0.014, "r²SCAN": 0.015, "PBEsol": 0.016, "PBEsol on the mesh": 0.016}, "spin_in_its_sphere_in_HSE06": {"s": 0.001, "p": 0.007}, "isotropic_a_MHz": {"HSE06": 21.8, "DD-PBE0": 22.9, "r²SCAN": 25.4, "PBEsol": 26.9, "PBEsol on the mesh": 25.6}, "axial_b_MHz": {"HSE06": 4.55, "DD-PBE0": 4.99, "r²SCAN": 5.17, "PBEsol": 5.34, "PBEsol on the mesh": 5.44}, "principal_values_in_HSE06_MHz": [30.9, 17.6, 17.0], "axis_of_b_in_HSE06": "0.62 -0.47 0.62", "quadrupole_coupling_eQVzz/h_MHz": {"HSE06": -5.45, "DD-PBE0": -5.34, "r²SCAN": -5.31, "PBEsol": -5.14, "PBEsol on the mesh": -2.9}, "η_in_HSE06": 0.14, "notes_on_the_results": {"caution": ["Between the one k-point and the mesh, PBEsol differs by over a third in this shell's quadrupole coupling, so every method is rough there."]}}, {"nucleus": "⁶⁹Ga", "count": 3, "place_Å": "4.42 4.42 -1.29", "from_the_nearest_atom_with_the_most_spin_Å": 5.86, "neighbours": "4 As at 2.44 to 2.45 Å", "spin_on_each_atom": {"HSE06": 0.005, "DD-PBE0": 0.005, "r²SCAN": 0.005, "PBEsol": 0.006, "PBEsol on the mesh": 0.005}, "spin_in_its_sphere_in_HSE06": {"s": 0.002, "p": 0.003}, "isotropic_a_MHz": {"HSE06": 18.6, "DD-PBE0": 22.1, "r²SCAN": 21.4, "PBEsol": 27.4, "PBEsol on the mesh": 23.1}, "axial_b_MHz": {"HSE06": 1.3, "DD-PBE0": 1.35, "r²SCAN": 1.46, "PBEsol": 1.35, "PBEsol on the mesh": 1.34}, "principal_values_in_HSE06_MHz": [21.2, 17.3, 17.3], "axis_of_b_in_HSE06": "-0.53 -0.53 0.66"}, {"nucleus": "⁷⁵As", "count": 3, "place_Å": "3.02 0.17 3.02", "from_the_nearest_atom_with_the_most_spin_Å": 3.64, "neighbours": "4 Ga at 2.42 to 2.46 Å", "spin_on_each_atom": {"HSE06": 0.005, "DD-PBE0": 0.006, "r²SCAN": 0.004, "PBEsol": 0.007, "PBEsol on the mesh": 0.006}, "isotropic_a_MHz": {"DD-PBE0": 11.0, "r²SCAN": 11.7, "PBEsol": 11.3, "PBEsol on the mesh": 8.6}, "axial_b_MHz": {"HSE06": 0.91, "DD-PBE0": 0.94, "r²SCAN": 0.78, "PBEsol": 0.94, "PBEsol on the mesh": 1.1}, "principal_values_in_HSE06_MHz": [12.5, 9.97, 9.57], "axis_of_b_in_HSE06": "0.70 0.13 0.70", "quadrupole_coupling_eQVzz/h_MHz": {"HSE06": 12.8, "DD-PBE0": 11.5, "r²SCAN": 11.9, "PBEsol": 10.2, "PBEsol on the mesh": 12.5}, "η_in_HSE06": 0.64}], "agreement_between_methods": {"about": "Each is against HSE06. The overlap is 1 − Σ|s − s′|/Σ(|s| + |s′|) over all atoms, and is 1 where their spins are the same. The counts and the mean are over the shells above that have a principal value of 5 MHz or more in HSE06, and the mean is of the changes' sizes, in the principal value whose axis lies nearest to that of HSE06's largest.", "DD-PBE0": {"overlap_of_the_atoms'_spins": 0.96, "shells_with_the_same_sign_of_a": "8 of 8", "same_strongest_shell": true, "mean_change_in_the_largest_principal_value_percent": 7}, "r²SCAN": {"overlap_of_the_atoms'_spins": 0.98, "shells_with_the_same_sign_of_a": "8 of 8", "same_strongest_shell": true, "mean_change_in_the_largest_principal_value_percent": 9}, "PBEsol": {"overlap_of_the_atoms'_spins": 0.92, "shells_with_the_same_sign_of_a": "8 of 8", "same_strongest_shell": true, "mean_change_in_the_largest_principal_value_percent": 14}}, "host_crystal": {"space_group": "F-43m", "primitive_cell_Å": ["2.8340 -2.8341 0.0000", "-2.8340 0.0000 -2.8340", "2.8340 2.8341 0.0000"], "supercell_matrix": [[3, 6, 3], [3, 0, 3], [3, 0, -3]], "nearest_image_Å": 17}, "run_times": ["a rough start in PBEsol or PBEsol+U, an HSE06 relaxation, and the couplings in HSE06 and then in the three other methods, and in PBEsol on a mesh, in VASP (217 atoms): 8,280 s on 32 vCPUs (AMD EPYC)."]}